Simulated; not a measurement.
{"formula": "ScZr2Te4", "space_group": "C2/m", "property": "electric field gradients and quadrupole couplings", "method": {"name": "r²SCAN+rVV10", "program": "dft", "known_error": "In our tests on 74 crystals, 83 quadrupole couplings of various elements lay typically 10% from the measured ones, and within 25% four times in five, though small ones can be far off."}, "notes": ["The gradients are for atoms at rest. Vzz is the tensor's principal value of largest size. A coupling is the size of eQVzz/h, for the isotope's tabulated quadrupole moment Q (Stone, IAEA, INDC(NDS)-0833, 2021). A site's number counts its element's sites in the structure's order.", "Spin–orbit coupling is left out, which can move the gradients at and beside Te. In our tests it moved some heavy elements' by next to nothing, and Bi's in Bi₂Se₃ by over half."], "caution": "Some of these results are doubtful; see the notes after them.", "structure": {"cell": {"a": 15.287, "b": 3.963, "c": 7.134, "beta": 117.06}, "sites": [["Sc", "2a", 0, 0, 0], ["Zr", "4i", 0.2509, 0, 0.2951], ["Te", "4i", 0.1074, 0, 0.4509], ["Te", "4i", 0.3669, 0, 0.0363]], "relaxed_in": "r²SCAN+rVV10", "starting_structure": "a calculated one from the Alexandria database"}, "values": {"sites": {"Sc": {"Vzz_1e21_V_per_m2": -3.1, "asymmetry": 0.57, "Vzz_axis": "at 51° to its shortest bond (to Te)", "isotope": "45Sc", "quadrupole_coupling_size_MHz": 16.5, "highest_NQR_line_MHz": 3.41}, "Zr": {"Vzz_1e21_V_per_m2": -4.35, "asymmetry": 0.23, "isotope": "91Zr", "quadrupole_coupling_size_MHz": 18.5, "highest_NQR_line_MHz": 5.49}, "Te1": {"Vzz_1e21_V_per_m2": -2.87, "asymmetry": 0.79}, "Te2": {"Vzz_1e21_V_per_m2": -3.97, "asymmetry": 0.51}}}, "ground_state": {"method": "r²SCAN+rVV10", "program": "dft", "energy_above_hull_meV_per_atom": 6, "magnetic_order": "none"}, "notes_on_the_results": {"notes": ["At Zr, Te1 and Te2, a coarser mesh of k-points may change the gradient by up to a quarter, or by 0.04 × 10²¹ V/m² where it is small."]}, "run_times": {"this_property": ["r²SCAN+rVV10 single point with electric field gradients, 2 runs (7 atoms): 14 s (1,024 k-points) and 31 s (2,160 k-points) on 16 vCPUs (AMD EPYC)."]}}